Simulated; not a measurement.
{"series": "Li on Al's site in different crystals", "what_changes": "the host, in order of its band gap", "about": "These values are gathered from the members' own records, and the series may have further members that aren't given here. A pair of members is compared in the methods that have both. The methods disagree on it if two put it in opposite orders, each by more than any stated margin, and it's otherwise too close to tell if one is within that margin. Signs are counted likewise. A percentage is null where the mean size is within the margin. Agreement between methods doesn't show that they're right.", "quantities": [{"quantity": "the donor level, at which it stops being positive, in eV below the conduction-band bottom", "methods_and_checks": ["Each member is one guest atom in a supercell at one k-point, corrected for the cell's size, and usually by a larger cell in r²SCAN, which in narrow gaps has four. With VASP its structures were searched for in PBEsol and relaxed in r²SCAN, with rVV10 where that is named. The hybrids HSE06 and DD-RSH-CAM, in our DFT code, start mainly from those and from each other's, and r²SCAN's levels are set against HSE06's band edges, so the three aren't independent. Spin–orbit coupling is left out. Where an element has several sites, members may be on different ones. A value that isn't settled is left out, and the members' own records have further doubts. On 104 measured levels r²SCAN was 14% of the gap off on average, which passed our mark. It missed on 3d metals on a site and in Ge. On 105 measured levels HSE06 was 13% of the gap off on average, which passed our mark. It missed on 3d metals on a site, on interstitials and in Ge. On 98 measured levels DD-RSH-CAM was 16% of the gap off on average, which passed our mark. It missed on 3d metals on a site, on interstitials, in Ge, on single acceptors, on interstitial hydrogen and on 3d metals. The tests of the method as it's run here weren't blind: the calculation, and our rules for which values count, were refined after results on those cases had been seen, though nothing was fitted to them. In earlier blind tests against measurement, all three passed our mark on hydrogen and missed it on single donors, and r²SCAN passed it on 3d metals and missed it on single acceptors. A level in the gap is never negative, so the tally of signs says nothing here."], "members": [{"member": "In3AlAs4 (P-43m)", "note": "None is counted, though there may be one, in each method. It has no larger supercell."}, {"member": "GaAlSb2 (P-4m2)", "note": "None is counted, though there may be one, in each method."}, {"member": "Al2SbAs (P-4m2)", "note": "None is counted, though there may be one, in each method."}, {"member": "Ga7AlAs8 (F-43m)", "note": "None is counted, though there may be one, in each method."}, {"member": "Al4Sb3As (P-43m)", "note": "None is counted, though there may be one, in each method. It has no larger supercell. In DD-RSH-CAM a state came from a start with a further trapped hole, which r²SCAN+rVV10 wasn't given."}, {"member": "Ga3AlAs4 (P-43m)", "note": "None is counted, though there may be one, in each method. It has no larger supercell."}, {"member": "Al8SbAs7 (F-43m)", "note": "None is counted, though there may be one, in r²SCAN and HSE06. It isn't settled in DD-RSH-CAM."}, {"member": "AlSb (F-43m)", "note": "None is counted, though there may be one, in each method."}, {"member": "GaAlAs2 (P-4m2)", "note": "None is counted, though there may be one, in each method."}, {"member": "AlAs (F-43m)", "note": "None is counted, though there may be one, in each method. In HSE06 and DD-RSH-CAM a state came from a start with a further trapped hole, which r²SCAN wasn't given."}, {"member": "InAl3As4 (P-43m)", "note": "None was found in r²SCAN. None is counted, though there may be one, in HSE06 and DD-RSH-CAM."}, {"member": "Ga3AlP4 (P-43m)", "note": "It is (+4/0) in HSE06 and DD-RSH-CAM. It isn't settled in r²SCAN.", "HSE06": 2.13, "DD-RSH-CAM": 2.15}, {"member": "AlP (F-43m)", "note": "None is counted, though there may be one, in r²SCAN. In HSE06 and DD-RSH-CAM a state came from a start with a further trapped hole, which r²SCAN wasn't given.", "HSE06": 2.27, "DD-RSH-CAM": 2.35}, {"member": "InAl3P4 (P-43m)", "note": "It is (+2/0) in HSE06 and DD-RSH-CAM. It isn't settled in r²SCAN.", "HSE06": 2.1, "DD-RSH-CAM": 2.13}, {"member": "YAl3N4 (Cm)", "note": "None is counted, though there may be one, in r²SCAN. It isn't settled in HSE06 and DD-RSH-CAM."}, {"member": "InAl7N8 (Cm)", "note": "It is (+2/0) in HSE06. It isn't settled in r²SCAN. In HSE06 and DD-RSH-CAM a state came from a start with a further trapped hole, which r²SCAN wasn't given.", "HSE06": 4.25, "DD-RSH-CAM": 4.4}, {"member": "LaAlO3 (R-3c)", "note": "It is (+2/0) in HSE06 and DD-RSH-CAM. None is counted, though there may be one, in r²SCAN.", "HSE06": 5.02, "DD-RSH-CAM": 5.13}, {"member": "GaAl7N8 (Cm)", "note": "None is counted, though there may be one, in r²SCAN. In HSE06 and DD-RSH-CAM a state came from a start with a further trapped hole, which r²SCAN wasn't given.", "HSE06": 4.93, "DD-RSH-CAM": 5.05}, {"member": "AlN (P6_3mc)", "note": "It isn't settled in r²SCAN. It was also given starting structures that our other runs suggested, which other members may have lacked.", "HSE06": 5.11, "DD-RSH-CAM": 5.22}, {"member": "Y3Al5O12 (Ia-3d)", "note": "It is (+1/−2) in HSE06. It is (+1/−1) in DD-RSH-CAM. It isn't settled in r²SCAN.", "HSE06": 4.66, "DD-RSH-CAM": 5.26}, {"member": "MgAl2O4 (Fd-3m)", "note": "None is counted, though there may be one, in r²SCAN.", "HSE06": 6.41, "DD-RSH-CAM": 7.21}, {"member": "Al2O3 (R-3c)", "note": "None is counted, though there may be one, in r²SCAN. It was also given starting structures that our other runs suggested, which other members may have lacked.", "HSE06": 7.3, "DD-RSH-CAM": 7.91}], "agreement": {"margin": 0.05, "DD-RSH-CAM against HSE06": {"on_each_member's_sign": {"agree": 10, "disagree": 0}, "on_each_pair's_order": {"agree": 41, "disagree": 2, "too_close_to_tell": 2}, "mean_difference": 0.263, "mean_absolute_difference_as_percent_of_the_mean_size": 6.0, "mean_absolute_difference_in_changes_between_members_as_percent_of_their_mean_size": 14.8}}}, {"quantity": "the acceptor level, at which it turns negative, in eV above the valence-band top", "methods_and_checks": ["Each member is one guest atom in a supercell at one k-point, corrected for the cell's size, and usually by a larger cell in r²SCAN, which in narrow gaps has four. With VASP its structures were searched for in PBEsol and relaxed in r²SCAN, with rVV10 where that is named. The hybrids HSE06 and DD-RSH-CAM, in our DFT code, start mainly from those and from each other's, and r²SCAN's levels are set against HSE06's band edges, so the three aren't independent. Spin–orbit coupling is left out. Where an element has several sites, members may be on different ones. A value that isn't settled is left out, and the members' own records have further doubts. On 104 measured levels r²SCAN was 14% of the gap off on average, which passed our mark. It missed on 3d metals on a site and in Ge. On 105 measured levels HSE06 was 13% of the gap off on average, which passed our mark. It missed on 3d metals on a site, on interstitials and in Ge. On 98 measured levels DD-RSH-CAM was 16% of the gap off on average, which passed our mark. It missed on 3d metals on a site, on interstitials, in Ge, on single acceptors, on interstitial hydrogen and on 3d metals. The tests of the method as it's run here weren't blind: the calculation, and our rules for which values count, were refined after results on those cases had been seen, though nothing was fitted to them. In earlier blind tests against measurement, all three passed our mark on hydrogen and missed it on single donors, and r²SCAN passed it on 3d metals and missed it on single acceptors. A level in the gap is never negative, so the tally of signs says nothing here."], "members": [{"member": "In3AlAs4 (P-43m)", "note": "None is counted, though there may be one, in r²SCAN+rVV10. It isn't settled in HSE06 and DD-RSH-CAM. It has no larger supercell."}, {"member": "GaAlSb2 (P-4m2)", "note": "A hydrogen-like model gives it in r²SCAN+rVV10. It isn't settled in HSE06 and DD-RSH-CAM.", "r²SCAN+rVV10": 0.02}, {"member": "Al2SbAs (P-4m2)", "note": "A spread carrier makes it less sure in HSE06. It isn't settled in r²SCAN+rVV10.", "HSE06": 0.4, "DD-RSH-CAM": 0.46}, {"member": "Ga7AlAs8 (F-43m)", "note": "A hydrogen-like model gives it in r²SCAN. It isn't settled in HSE06 and DD-RSH-CAM.", "r²SCAN": 0.04}, {"member": "Al4Sb3As (P-43m)", "note": "It has no larger supercell. In DD-RSH-CAM a state came from a start with a further trapped hole, which r²SCAN+rVV10 wasn't given.", "r²SCAN+rVV10": 0.17, "HSE06": 0.08, "DD-RSH-CAM": 0.16}, {"member": "Ga3AlAs4 (P-43m)", "note": "None is counted, though there may be one, in r²SCAN. It isn't settled in HSE06 and DD-RSH-CAM. It has no larger supercell."}, {"member": "Al8SbAs7 (F-43m)", "note": "None is counted, though there may be one, in r²SCAN. It isn't settled in HSE06 and DD-RSH-CAM."}, {"member": "GaAlAs2 (P-4m2)", "note": "It is probably shallower than is given in r²SCAN. A spread carrier makes it less sure in HSE06 and DD-RSH-CAM.", "r²SCAN": 0.09, "HSE06": 0.15, "DD-RSH-CAM": 0.24}, {"member": "AlAs (F-43m)", "note": "A spread carrier makes it less sure in HSE06. It isn't settled in r²SCAN. In HSE06 and DD-RSH-CAM a state came from a start with a further trapped hole, which r²SCAN wasn't given.", "HSE06": 0.42, "DD-RSH-CAM": 0.52}, {"member": "InAl3As4 (P-43m)", "note": "A spread carrier makes it less sure in HSE06 and DD-RSH-CAM. It isn't settled in r²SCAN.", "HSE06": 0.34, "DD-RSH-CAM": 0.44}, {"member": "Ga3AlP4 (P-43m)", "note": "It isn't settled in r²SCAN.", "HSE06": 0.39, "DD-RSH-CAM": 0.49}, {"member": "AlP (F-43m)", "note": "It isn't settled in r²SCAN. In HSE06 and DD-RSH-CAM a state came from a start with a further trapped hole, which r²SCAN wasn't given.", "HSE06": 0.67, "DD-RSH-CAM": 0.81}, {"member": "GaAl3P4 (P-43m)", "note": "It isn't settled in r²SCAN. In HSE06 and DD-RSH-CAM a state came from a start with a further trapped hole, which r²SCAN wasn't given.", "HSE06": 0.34, "DD-RSH-CAM": 0.46}, {"member": "InAl3P4 (P-43m)", "note": "It isn't settled in r²SCAN.", "HSE06": 0.43, "DD-RSH-CAM": 0.56}, {"member": "YAl3N4 (Cm)", "note": "It is (0/−2) in each method.", "r²SCAN": 1.71, "HSE06": 1.66, "DD-RSH-CAM": 2.04}, {"member": "InAl7N8 (Cm)", "note": "It isn't settled in r²SCAN. In HSE06 and DD-RSH-CAM a state came from a start with a further trapped hole, which r²SCAN wasn't given.", "HSE06": 0.87, "DD-RSH-CAM": 1.51}, {"member": "LaAlO3 (R-3c)", "note": "It is (0/−2) in HSE06 and DD-RSH-CAM. It isn't settled in r²SCAN.", "HSE06": 0.75, "DD-RSH-CAM": 1.51}, {"member": "GaAl7N8 (Cm)", "note": "It isn't settled in r²SCAN. In HSE06 and DD-RSH-CAM a state came from a start with a further trapped hole, which r²SCAN wasn't given.", "HSE06": 1.01, "DD-RSH-CAM": 1.68}, {"member": "AlN (P6_3mc)", "note": "It isn't settled in r²SCAN. It was also given starting structures that our other runs suggested, which other members may have lacked.", "HSE06": 1.08, "DD-RSH-CAM": 1.78}, {"member": "Y3Al5O12 (Ia-3d)", "note": "It is (+1/−2) in HSE06. It is (+1/−1) in DD-RSH-CAM. It isn't settled in r²SCAN.", "HSE06": 1.62, "DD-RSH-CAM": 2.82}, {"member": "MgAl2O4 (Fd-3m)", "note": "It isn't settled in r²SCAN.", "HSE06": 1.49, "DD-RSH-CAM": 3.13}, {"member": "Al2O3 (R-3c)", "note": "It isn't settled in r²SCAN. It was also given starting structures that our other runs suggested, which other members may have lacked.", "HSE06": 1.18, "DD-RSH-CAM": 2.43}], "agreement": {"margin": 0.05, "all methods": {"on_each_member's_sign": {"agree": 17, "disagree": 0}, "on_each_pair's_order": {"agree": 120, "disagree": 3, "too_close_to_tell": 13}}, "DD-RSH-CAM against HSE06": {"on_each_member's_sign": {"agree": 17, "disagree": 0}, "on_each_pair's_order": {"agree": 120, "disagree": 3, "too_close_to_tell": 13}, "mean_difference": 0.48, "mean_absolute_difference_as_percent_of_the_mean_size": 63.4, "mean_absolute_difference_in_changes_between_members_as_percent_of_their_mean_size": 90.8}, "r²SCAN against HSE06": {"on_each_member's_sign": {"agree": 2, "disagree": 0}, "on_each_pair's_order": {"agree": 1, "disagree": 0}, "mean_difference": -0.005, "mean_absolute_difference_as_percent_of_the_mean_size": 6.1, "mean_absolute_difference_in_changes_between_members_as_percent_of_their_mean_size": 7.3}}}, {"quantity": "formation energy from the elements at 0 K, with the Fermi level in mid-gap, in eV", "methods_and_checks": ["The guest comes from its element at 0 K, and any atom that it replaces returns to its own, so no compound limits their chemical potentials. The Fermi level is in the middle of HSE06's gap, and each method has its own lowest charge there. The elements have r²SCAN's structures and magnetic orders in each method, but for weak moments and moves worth under 0.05 eV, and any change that r²SCAN found in a larger supercell is added in each. Unless it's noted otherwise, the r²SCAN and rev-vdW-DF2 values are VASP's, shifted by our DFT code's difference from it on single points in r²SCAN. The HSE06 value comes from the same code and supercells as its levels, with no dispersion forces. The rev-vdW-DF2 value comes from single points in VASP on r²SCAN's structures and spins, at each charge within 0.5 eV of the lowest in r²SCAN. HSE06's and rev-vdW-DF2's formation energies haven't been checked against measurements."], "members": [{"member": "In3AlAs4 (P-43m)", "note": "It has no larger supercell.", "r²SCAN+rVV10": 1.5, "HSE06": 1.66, "rev-vdW-DF2": 1.36}, {"member": "GaAlSb2 (P-4m2)", "r²SCAN+rVV10": 0.7, "HSE06": 0.74, "rev-vdW-DF2": 0.55}, {"member": "Al2SbAs (P-4m2)", "r²SCAN+rVV10": 1.01, "HSE06": 1.14, "rev-vdW-DF2": 0.91}, {"member": "Ga7AlAs8 (F-43m)", "r²SCAN": 1.1, "HSE06": 1.29, "rev-vdW-DF2": 0.92}, {"member": "Al4Sb3As (P-43m)", "note": "It has no larger supercell. In DD-RSH-CAM a state came from a start with a further trapped hole, which r²SCAN+rVV10 wasn't given.", "r²SCAN+rVV10": 0.93, "HSE06": 0.93, "rev-vdW-DF2": 0.79}, {"member": "Ga3AlAs4 (P-43m)", "note": "It has no larger supercell.", "r²SCAN": 1.08, "HSE06": 1.26, "rev-vdW-DF2": 0.91}, {"member": "Al8SbAs7 (F-43m)", "r²SCAN": 1.33, "HSE06": 1.39, "rev-vdW-DF2": 1.21}, {"member": "AlSb (F-43m)", "r²SCAN+rVV10": 0.56, "HSE06": 0.53, "rev-vdW-DF2": 0.41}, {"member": "GaAlAs2 (P-4m2)", "r²SCAN": 1.18, "HSE06": 1.33, "rev-vdW-DF2": 1.02}, {"member": "AlAs (F-43m)", "note": "In HSE06 and DD-RSH-CAM a state came from a start with a further trapped hole, which r²SCAN wasn't given.", "r²SCAN": 1.54, "HSE06": 1.61, "rev-vdW-DF2": 1.37}, {"member": "InAl3As4 (P-43m)", "r²SCAN": 1.04, "HSE06": 1.15, "rev-vdW-DF2": 0.9}, {"member": "Ga3AlP4 (P-43m)", "r²SCAN": 1.67, "HSE06": 1.79, "rev-vdW-DF2": 1.43}, {"member": "InAlP2 (P-4m2)", "r²SCAN": 1.47, "rev-vdW-DF2": 1.25}, {"member": "AlP (F-43m)", "note": "The charge in mid-gap is −1 in r²SCAN, −2 in HSE06. In HSE06 and DD-RSH-CAM a state came from a start with a further trapped hole, which r²SCAN wasn't given.", "r²SCAN": 2.45, "HSE06": 2.52}, {"member": "GaAl3P4 (P-43m)", "note": "In HSE06 and DD-RSH-CAM a state came from a start with a further trapped hole, which r²SCAN wasn't given.", "r²SCAN": 2.2, "rev-vdW-DF2": 1.98}, {"member": "InAl3P4 (P-43m)", "r²SCAN": 1.93, "HSE06": 1.98, "rev-vdW-DF2": 1.72}, {"member": "YAl3N4 (Cm)", "r²SCAN": 3.68, "rev-vdW-DF2": 3.43}, {"member": "InAl7N8 (Cm)", "note": "In HSE06 and DD-RSH-CAM a state came from a start with a further trapped hole, which r²SCAN wasn't given.", "r²SCAN": 4.3, "HSE06": 4.21, "rev-vdW-DF2": 4.07}, {"member": "Al7BN8 (Cm)", "r²SCAN": 3.42, "rev-vdW-DF2": 3.28}, {"member": "LaAlO3 (R-3c)", "r²SCAN": 4.0, "HSE06": 3.82, "rev-vdW-DF2": 3.63}, {"member": "GaAl7N8 (Cm)", "note": "In HSE06 and DD-RSH-CAM a state came from a start with a further trapped hole, which r²SCAN wasn't given.", "r²SCAN": 4.11, "HSE06": 4.05, "rev-vdW-DF2": 3.86}, {"member": "ScAl7N8 (Cm)", "note": "In HSE06 and DD-RSH-CAM a state came from a start with a further trapped hole, which r²SCAN wasn't given.", "r²SCAN": 3.7, "rev-vdW-DF2": 3.45}, {"member": "AlN (P6_3mc)", "note": "It was also given starting structures that our other runs suggested, which other members may have lacked.", "r²SCAN": 3.91, "HSE06": 3.85, "rev-vdW-DF2": 3.65}, {"member": "Y3Al5O12 (Ia-3d)", "r²SCAN": 4.77, "HSE06": 4.62, "rev-vdW-DF2": 4.43}, {"member": "MgAl2O4 (Fd-3m)", "r²SCAN": 4.56, "HSE06": 4.43, "rev-vdW-DF2": 4.35}, {"member": "Al2O3 (R-3c)", "note": "It was also given starting structures that our other runs suggested, which other members may have lacked.", "r²SCAN": 2.9, "HSE06": 2.69, "rev-vdW-DF2": 2.73}], "agreement": {"margin": 0.1, "all methods": {"on_each_member's_sign": {"agree": 26, "disagree": 0}, "on_each_pair's_order": {"agree": 271, "disagree": 0, "too_close_to_tell": 19}}, "HSE06 against rev-vdW-DF2": {"on_each_member's_sign": {"agree": 20, "disagree": 0}, "on_each_pair's_order": {"agree": 175, "disagree": 0, "too_close_to_tell": 15}, "mean_difference": 0.212, "mean_absolute_difference_as_percent_of_the_mean_size": 10.8, "mean_absolute_difference_in_changes_between_members_as_percent_of_their_mean_size": 7.2}, "r²SCAN against rev-vdW-DF2": {"on_each_member's_sign": {"agree": 20, "disagree": 0}, "on_each_pair's_order": {"agree": 179, "disagree": 0, "too_close_to_tell": 11}, "mean_difference": 0.215, "mean_absolute_difference_as_percent_of_the_mean_size": 8.7, "mean_absolute_difference_in_changes_between_members_as_percent_of_their_mean_size": 4.7}, "r²SCAN+rVV10 against rev-vdW-DF2": {"on_each_member's_sign": {"agree": 5, "disagree": 0}, "on_each_pair's_order": {"agree": 9, "disagree": 0, "too_close_to_tell": 1}, "mean_difference": 0.136, "mean_absolute_difference_as_percent_of_the_mean_size": 16.9, "mean_absolute_difference_in_changes_between_members_as_percent_of_their_mean_size": 4.9}}}]}